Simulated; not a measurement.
{"formula": "Mg2Zr2NiPtZn2", "space_group": "P-4m2", "property": "orbital make-up of the electronic states", "method": {"name": "r²SCAN, with Löwdin's projections of the states", "program": "our DFT code", "known_error": "In our tests on 61 crystals, our DFT code and VASP agreed within 0.05 eV on a centre and 1 point on a share nine times in ten, but another choice of orbitals often changes a share by 10 to 60% of itself, and typically moves a centre by 0.1 eV, or by 0.3 for an early metal's d and 0.7 for a metal's p."}, "notes": ["Our DFT code projects the states on free atoms' orbitals, made orthogonal by Löwdin's method, and our own script averages over energy, so counts and shares are approximate.", "A shell's centre is the mean energy of the middle 80% of its filled states, over all its element's atoms, and its marks are the means around their 10% and 90% points. Its count includes its share of the bonds, so a formally empty shell has one too.", "In our tests against measurement (in arXiv:1505.05245 and arXiv:2007.11150), r²SCAN put the d states of Zn and Cd 1.6 to 3.2 eV too high.", "Energies are from the Fermi level, and states are counted down to −12 eV, or −17 for Zr 4d and Zn 3d. A shell may have gaps between its marks, so its centre is a mean and needn't be a level. Weight in a distant band can pull a mark far out, and the centre too.", "Densities of states are of both spins, and are converged to about 5%, except beside narrow peaks and in dips. Those at the Fermi level are averaged over about 0.1 eV, so beside a steep edge they take in its tail.", "The rest of the states lies in shells that aren't named, such as most elements' outer s, or in no orbital, as between the atoms. Most metals' empty p shells aren't projected on, so their neighbours' counts and shares take in part of that weight.", "These states are calculated without spin–orbit coupling, which would split Pt 5d."], "structure": {"cell": {"a": 4.542, "c": 6.446}, "sites": [["Mg", "2g", 0, 0.5, 0.247], ["Zr", "2g", 0, 0.5, 0.7581], ["Ni", "1a", 0, 0, 0], ["Pt", "1c", 0.5, 0.5, 0.5], ["Zn", "1b", 0.5, 0.5, 0], ["Zn", "1d", 0, 0, 0.5]], "relaxed_in": "r²SCAN", "starting_structure": "a calculated one from the Open Quantum Materials Database"}, "values": {"filled_shells": {"Zr 4d": {"electrons_per_atom": 3.7, "centre_eV": -2.03, "lower_mark_eV": -4.9, "upper_mark_eV": -0.2}, "Ni 3d": {"electrons_per_atom": 8.9, "centre_eV": -1.71, "lower_mark_eV": -2.4, "upper_mark_eV": -0.8}, "Pt 5d": {"electrons_per_atom": 9.1, "centre_eV": -3.63, "lower_mark_eV": -4.7, "upper_mark_eV": -2.2}, "Zn 3d": {"electrons_per_atom": 9.9, "centre_eV": -7.44, "lower_mark_eV": -7.5, "upper_mark_eV": -7.4}}, "states_at_the_fermi_level_per_eV_per_atom": 0.47, "mean_states_per_eV_per_atom_in_ranges_from_the_fermi_level": {"−1.5 to 0 eV": 0.67, "−0.3 to 0 eV": 0.67, "0 to 0.3 eV": 0.23, "0 to 1.5 eV": 0.3}, "shares_at_the_fermi_level_percent": {"Zr 4d": 58, "Ni 3d": 11, "Pt 5d": 6, "Zn 3d": 1, "the rest": 23}, "states_at_the_fermi_level_per_eV_per_atom_of_its_element": {"Zr 4d": 1.09, "Ni 3d": 0.42, "Pt 5d": 0.23, "Zn 3d": 0.019}}, "ground_state": {"method": "r²SCAN", "program": "our DFT code", "energy_above_hull_meV_per_atom": 52, "magnetic_order": "none"}, "notes_on_the_results": {"notes": ["Within 1.5 eV of the Fermi level the density of states, per eV and atom and averaged over about 0.1 eV, is highest (0.89) at −1.00 eV. It stays above half of that from −1.38 to +0.03 eV. Within 1.5 eV of the Fermi level it is lowest (0.17) at +0.25 eV."]}, "run_times": {"this_property": ["Our DFT code, r²SCAN single point with density of states (8 atoms, 384 k-points, 2,250-point k-mesh for the density of states): 25 s on 16 vCPUs (AMD EPYC)."]}}